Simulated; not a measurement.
{"formula": "PbSn2As2", "space_group": "R-3m", "property": "Mössbauer parameters", "of": {"nucleus": "119Sn"}, "method": {"name": "r²SCAN+rVV10", "program": "dft", "known_error": "In our tests its isomer shifts missed 27 measured ones by 0.12 mm/s on average, and its splittings were typically a quarter off, and too large for tin(II)."}, "notes": ["The parameters are for atoms at rest. Velocities are for the γ ray of 23.87 keV. The splitting has the sign of eQVzz, for the excited level's tabulated quadrupole moment Q of −132 mb (Stone, IAEA, INDC(NDS)-0833, 2021).", "The isomer shift is against CaSnO₃ or SnO₂, from the density at the nucleus by a straight line that is fitted to the measured shifts of 27 sites. How well it ranks similar crystals hasn't been tested.", "Spin–orbit coupling is left out, which can move the gradients at and beside Pb and Sn. In our tests it moved some heavy elements' by next to nothing, and Bi's in Bi₂Se₃ by over half."], "values": {"sites": {"Sn": {"isomer_shift_mm_per_s": 2.6, "quadrupole_splitting_mm_per_s": 0.41, "Vzz_1e21_V_per_m2": -4.97, "asymmetry": 0, "Vzz_axis": "along c"}}}, "structure": {"cell": {"a": 4.135, "c": 26.61}, "sites": [["Pb", "3a", 0, 0, 0], ["Sn", "6c", 0, 0, 0.2081], ["As", "6c", 0, 0, 0.4055]], "relaxed_in": "r²SCAN+rVV10", "starting_structure": "a calculated one from the Alexandria database"}, "ground_state": {"method": "r²SCAN+rVV10", "program": "dft", "energy_above_hull_meV_per_atom": 0, "magnetic_order": "none"}, "notes_on_the_results": {"notes": ["By Löwdin's projections, Sn's valence shell holds 1.58 s and 2.21 p electrons, of which the p orbital along the axis of Vzz holds 0.79 electrons, and the two across it 0.71 each on average. These counts move charge from anions to cations, so they compare only between sites with like neighbours, and to about 0.03 electron. In our tests an imbalance of under 0.2 electron followed the gradient poorly. In a few test crystals an s electron was worth about +3.6 mm/s of shift, and a p electron −0.4."]}, "run_times": {"this_property": ["r²SCAN+rVV10 single point with electric field gradients (5 atoms, 3,200 k-points): 21 s on 16 vCPUs (Intel Xeon).", "r²SCAN+rVV10 single point with electric field gradients (5 atoms, 1,350 k-points): 21 s on 4 vCPUs (Intel Xeon).", "r²SCAN+rVV10 single point (5 atoms, 722 k-points): 24 s on 4 vCPUs (Intel Xeon).", "Together these used 8.6 vCPU-minutes."]}}